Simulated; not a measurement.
{"title": "The resistivity that dilute N adds to Ru2Si", "method": "Plane-wave PAW DFT in our DFT code, at 570 eV with a Fermi–Dirac smearing of 0.1 eV. In a small cell of 72 sites, r²SCAN relaxed each defect from one or more shaken starts with no symmetry, and the lowest end was searched for lower electronic and magnetic states in each functional but LAK, which is run without spin, and only where r²SCAN finds no moment. A moment that gains under 0.01 eV is dropped. That form, and up to two within 0.2 eV of it, were then relaxed with their symmetry held in a large cell of 192 sites at the crystal's own lattice, which chose between them. The resistivity is that of a lone defect in the infinite metal, to all orders in the large cell's self-consistent potential (on 3×3×3 k-points), and is averaged over its equivalent sites and orientations. One at.% is one defect for each 100 of the crystal's atoms. At the Si site and the Ru site 4c (number 2), a separate search in that small cell began with the guest in holes beside the empty site, or in the place of an unlike neighbour that had moved onto it. A few of its lowest new ends were further starts, and were ranked in the large cell too. One is taken if it's lower by about 0.02 eV or more. PBEsol, RPBE and LAK take the same structure, scaled to their own volume of the crystal. It's the cold, dilute limit, with no phonons, clusters or Kondo effect, and with no spin–orbit coupling unless that is named.", "our tests": "In our r²SCAN tests on about ten symmetric defects in six good metals, a denser mesh or a smearing of 0.04 eV changed the resistivity by at most 2%, and a cell of half the size by at most 4% (or 5% for one very weak scatterer). On 28 impurities' places, about twice as many fresh starts of the same kinds found nothing lower by more than about 0.01 eV, but other kinds of start often did. The functionals' spread is no bound on the error. Every guest between the sites also had a separate search, which began with it in a host atom's place. That found a lower form for about one in twelve, all in compounds, and their records give that form or tell of it. About half of all the guests between the sites also had a wider search in VASP, which led to a form lower than ours for about 4% of them, so some of the rest probably have one too. Where H, B, C, N, O, F, P, S, Cl or Ar stands for a host atom, it was also searched from farther off that site. That found a lower form or pair at about one site in five, as their records say. Other guests had that search only in a few roomy hosts. About 600 of the searched sites also had a wider search in VASP, which led to a still lower form or pair at about 4% of them, so some of the rest probably have one too.", "lab check": "This method passed its lab check on elemental metals. The main method differed from the measured residual resistivities of 67 solutes and vacancies, in 12 elemental metals, by 30% on average, where our limit for passing is 35%. The 6 vacancies were off by a factor of 1.6 on average (5 too high), and the 12 solutes in cobalt by a factor of 1.6 on average (11 too low). The worst was a magnetic solute, too low by a factor of 4.9 in r²SCAN, but within a quarter in three other functionals. The main method differed from 6 less certain values, among them Ru's only two, by a factor of 2.3 on average. We found no measurement for Rh, Ir or a compound.", "host": {"formula": "Ru2Si", "structure": "space group Pnma", "space group": "Pnma (62)", "a, b and c in r²SCAN, Å": [5.267, 4.006, 7.392]}, "defects": [{"defect": "N between the sites", "the added resistivity in the dilute limit, in µΩ·cm per at.%, as a mean over directions": {"r²SCAN": 29.9, "PBEsol": 28.9, "RPBE": 29.4, "LAK": 31.4}, "the methods' range, as % of their mean": 8, "that resistivity along each axis, in r²SCAN": {"a": 41.2, "b": 15.6, "c": 32.8}, "that resistivity from the small cell, in r²SCAN": {"relaxed": 28.9}, "the relaxed defect, in r²SCAN": {"nearest atoms' distances from it, Å (and those of their sites in the perfect crystal)": ["1 Si at 1.72 (1.28)", "1 Ru at 2.01 (1.94)", "1 Ru at 2.02 (2.03)", "2 Ru at 2.09 (2.01)"], "largest move of a host atom, Å": 0.46, "swelling of the crystal at a fixed number of sites, Å³, from the stress": 7.9, "Bader charge, e": -1.55, "host atoms' median Bader charges, e": {"Si": 0.75}}, "search": {"starts": 8, "of which ended in this form": 2, "next lowest ends, in r²SCAN": [{"eV higher, in the large cell": 0.17, "nearest atoms": {"Si": 1, "Ru": 5}, "shortest distance, Å": 1.75}, {"eV higher, in the small cell": 0.23, "nearest atoms": {"Si": 2, "Ru": 4}, "shortest distance, Å": 1.83}, {"eV higher, in the small cell": 0.45, "nearest atoms": {"Si": 1, "Ru": 3}, "shortest distance, Å": 1.72}]}}, {"defect": "N bound to a vacancy on the Si site", "the added resistivity in the dilute limit, in µΩ·cm per at.%, as a mean over directions": {"r²SCAN": 28.3, "PBEsol": 27.4, "RPBE": 28.1, "LAK": 30.1}, "the methods' range, as % of their mean": 9, "that resistivity along each axis, in r²SCAN": {"a": 36.1, "b": 16.1, "c": 32.9}, "that resistivity from the small cell, in r²SCAN": {"relaxed": 27.7, "with the host's atoms left on their sites": 23.9}, "the relaxed defect, in r²SCAN": {"nearest atoms' distances from it, Å (and those of their sites in the perfect crystal)": ["2 Ru at 1.98 (2.01)", "1 Ru at 1.99 (2.01)", "2 Ru at 2.01 (2.01)"], "largest move of a host atom, Å": 0.11, "distance from the site's middle, Å": 1.28, "swelling of the crystal at a fixed number of sites, Å³, from the stress": -0.3, "Bader charge, e": -0.99, "host atoms' median Bader charges, e": {"Si": 0.75}}, "search": {"starts": 8, "of which ended in this form": 1, "next lowest ends, in r²SCAN": [{"eV higher, in the large cell": 0.26, "nearest atoms": {"Ru": 5}, "shortest distance, Å": 1.95}, {"eV higher, in the large cell": 0.34, "nearest atoms": {"Ru": 4}, "shortest distance, Å": 1.93}, {"eV higher, in the small cell": 1.22, "nearest atoms": {"Ru": 5}, "shortest distance, Å": 1.87}]}}, {"defect": "N bound to a vacancy on the Ru site 4c (number 1)", "the added resistivity in the dilute limit, in µΩ·cm per at.%, as a mean over directions": {"r²SCAN": 51.3, "PBEsol": 50.1, "RPBE": 51.2, "LAK": 53.3}, "the methods' range, as % of their mean": 6, "that resistivity along each axis, in r²SCAN": {"a": 66.0, "b": 31.2, "c": 56.7}, "that resistivity from the small cell, in r²SCAN": {"relaxed": 49.4, "with the host's atoms left on their sites": 52.2}, "the relaxed defect, in r²SCAN": {"nearest atoms' distances from it, Å (and those of their sites in the perfect crystal)": ["1 Si at 1.75 (1.33)", "1 Ru at 1.97 (1.96)", "1 Ru at 2.00 (2.01)", "2 Ru at 2.04 (2.00)"], "largest move of a host atom, Å": 0.53, "distance from the site's middle, Å": 2.0, "swelling of the crystal at a fixed number of sites, Å³, from the stress": 3.5, "Bader charge, e": -1.49, "host atoms' median Bader charges, e": {"Si": 0.75}}, "search": {"starts": 6, "of which ended in this form": 2, "next lowest ends, in r²SCAN": [{"eV higher, in the small cell": 0.28, "nearest atoms": {"Si": 1, "Ru": 4}, "shortest distance, Å": 1.72}, {"eV higher, in the small cell": 0.71, "nearest atoms": {"Si": 1, "Ru": 2}, "shortest distance, Å": 1.74}, {"eV higher, in the small cell": 0.83, "nearest atoms": {"Si": 1, "Ru": 3}, "shortest distance, Å": 1.79}]}}, {"defect": "N in a hole 2.1 Å from a vacancy on the Ru site 4c (number 2)", "the added resistivity in the dilute limit, in µΩ·cm per at.%, as a mean over directions": {"r²SCAN": 67.5, "PBEsol": 66.5, "RPBE": 67.6, "LAK": 69.1}, "the methods' range, as % of their mean": 4, "that resistivity along each axis, in r²SCAN": {"a": 90.6, "b": 38.7, "c": 73.3}, "that resistivity from the small cell, in r²SCAN": {"relaxed": 69.3}, "the relaxed defect, in r²SCAN": {"nearest atoms' distances from it, Å (and those of their sites in the perfect crystal)": ["1 Si at 1.75 (1.37)", "1 Ru at 1.94 (1.93)", "1 Ru at 1.95 (1.88)", "2 Ru at 2.02 (2.01)"], "largest move of a host atom, Å": 0.58, "distance from the site's middle, Å": 2.13, "swelling of the crystal at a fixed number of sites, Å³, from the stress": 3.5, "Bader charge, e": -1.45, "host atoms' median Bader charges, e": {"Si": 0.75}}, "search": {"starts": 12, "of which ended in this form": 1, "next lowest ends, in r²SCAN": [{"eV higher, in the large cell": 0.31, "nearest atoms": {"Si": 1, "Ru": 4}, "shortest distance, Å": 1.73}, {"eV higher, in the large cell": 0.41, "nearest atoms": {"Si": 2, "Ru": 3}, "shortest distance, Å": 1.79}, {"eV higher, in the large cell": 0.51, "nearest atoms": {"Si": 1, "Ru": 3}, "shortest distance, Å": 1.71}]}}], "where it sits": {"about": "Each place's energy over the lowest one's, in eV, with any host atom that it replaces returned to the crystal. Vibrations are left out, and this doesn't say how much dissolves. The energies depend on the host's chemical potentials, and are given at the two outer bounds, where one of its own point defects costs nothing. A compound that forms a second phase first can stop an eV or more short of either. A functional is left out if those defects lack it, or if in it they would form by themselves. A place that is lowest at both bounds is lowest at any composition, and otherwise these don't settle it.", "at the bound that is rich in Ru": {"between the sites": {"r²SCAN": 0.0, "PBEsol": 0.0, "RPBE": 0.0}, "bound to a vacancy on the Si site": {"r²SCAN": 0.13, "PBEsol": 0.2, "RPBE": 0.08}, "bound to a vacancy on the Ru site 4c (number 1)": {"r²SCAN": 0.95, "PBEsol": 1.14, "RPBE": 0.88}, "in a hole 2.1 Å from a vacancy on the Ru site 4c (number 2)": {"r²SCAN": 1.0, "PBEsol": 1.22, "RPBE": 0.95}}, "at the bound that is rich in Si": {"between the sites": {"r²SCAN": 0.0, "PBEsol": 0.0, "RPBE": 0.0}, "bound to a vacancy on the Si site": {"r²SCAN": 1.51, "PBEsol": 1.55, "RPBE": 1.38}, "bound to a vacancy on the Ru site 4c (number 1)": {"r²SCAN": 0.25, "PBEsol": 0.46, "RPBE": 0.22}, "in a hole 2.1 Å from a vacancy on the Ru site 4c (number 2)": {"r²SCAN": 0.31, "PBEsol": 0.54, "RPBE": 0.3}}, "halfway between those": {"between the sites": {"r²SCAN": 0.0, "PBEsol": 0.0, "RPBE": 0.0}, "bound to a vacancy on the Si site": {"r²SCAN": 0.82, "PBEsol": 0.87, "RPBE": 0.73}, "bound to a vacancy on the Ru site 4c (number 1)": {"r²SCAN": 0.6, "PBEsol": 0.8, "RPBE": 0.55}, "in a hole 2.1 Å from a vacancy on the Ru site 4c (number 2)": {"r²SCAN": 0.66, "PBEsol": 0.88, "RPBE": 0.63}}}, "series": ["The resistivity of N between the sites in conductors for wiring", "The resistivity of foreign atoms between the sites of Ru2Si", "The resistivity of N in place of an atom in conductors for wiring", "The resistivity of foreign atoms on the Si site of Ru2Si", "The resistivity of foreign atoms on the Ru site 4c (number 1) of Ru2Si", "The resistivity of foreign atoms on the Ru site 4c (number 2) of Ru2Si"], "structures, in r²SCAN": {"crystal": {"primitive vectors, Å": [[0.0, -4.0064, 0.0], [-5.2671, 0.0, 0.0], [0.0, 0.0, -7.3918]], "atoms, Å": ["Si -1.0578 -3.0048 -4.4179", "Si -4.2093 -1.0016 -2.9739", "Si -3.6914 -3.0048 -6.6698", "Si -1.5757 -1.0016 -0.722", "Ru -5.1935 -1.0016 -5.2637", "Ru -0.0736 -3.0048 -2.128", "Ru -2.56 -1.0016 -5.8239", "Ru -2.7072 -3.0048 -1.5679", "Ru -3.512 -3.0048 -4.1815", "Ru -1.7552 -1.0016 -3.2103", "Ru -0.8784 -3.0048 -6.9062", "Ru -4.3887 -1.0016 -0.4856"], "supercell, in primitive vectors": [[0, 0, 2], [2, 2, 1], [-2, 2, -1]]}, "N between the sites": {"place in the crystal, Å": [0.023, -1.002, -2.225], "nearest atoms, from there": ["N 0 0 0", "Si 1.3 0 -1.13", "Ru 0.828 0 1.834", "Ru -1.767 0 -0.975", "Ru -0.113 -2.084 0.114", "Ru -0.113 2.084 0.114", "Si -1.774 0 1.638", "Ru 0.037 0 -3.134", "Si -1.06 -2.005 -2.242", "Si -1.06 2.005 -2.242", "Ru 2.531 -2.024 0.661", "Ru 2.531 2.024 0.661", "Ru 1.757 -2.079 -2.001", "Ru 1.757 2.079 -2.001", "Ru -2.738 -2.015 0.66", "Ru -2.738 2.015 0.66", "Ru -0.924 -2.003 2.731", "Ru -0.924 2.003 2.731", "Ru 3.593 0 -0.959", "Si 1.56 -1.998 2.956", "Si 1.56 1.998 2.956", "Si 3.608 0 1.528", "Si 1.044 -4.035 -0.743", "Si 1.044 4.035 -0.743", "Si -4.268 0 -0.747", "Ru 0.052 0 4.377", "Ru -2.587 0 -3.607"]}, "N bound to a vacancy on the Si site": {"place of the site that lost its atom, Å": [-1.058, -3.005, -4.418], "nearest atoms, from there": ["N -0.64 0 1.107", "Ru 0.135 0 -2.386", "Ru -0.693 -1.978 1.179", "Ru -0.693 1.978 1.179", "Ru -2.432 0 0.198", "Ru 1.118 -2.026 -0.86", "Ru 1.118 2.026 -0.86", "Ru 0.991 0 2.29", "Ru 2.849 0 0.23", "Ru -1.488 -2.04 -1.43", "Ru -1.488 2.04 -1.43", "Si 2.113 -1.996 1.409", "Si 2.113 1.996 1.409", "Ru -1.634 0 2.836", "Si 2.557 0 -2.188", "Si -2.607 0 -2.245", "Si 0.013 -4.016 -0.01", "Si 0.013 4.016 -0.01", "Si -3.208 -2.019 1.428", "Si -3.208 2.019 1.428", "Si -0.5 -1.99 -3.704", "Si -0.5 1.99 -3.704", "Si -0.535 -2.034 3.739", "Si -0.535 2.034 3.739", "Ru 1.936 -2 -3.46", "Ru 1.936 2 -3.46"]}, "N bound to a vacancy on the Ru site 4c (number 1)": {"place in the crystal, Å": [-5.194, -1.002, -5.264], "nearest atoms, from there": ["N 1.648 0 1.138", "Si -1.216 1.974 0.812", "Si -1.216 -1.974 0.812", "Si 0.473 0 2.431", "Ru -2.573 0 -0.528", "Ru 2.646 0 -0.56", "Ru -0.933 2.015 -1.618", "Ru -0.933 -2.015 -1.618", "Ru 0.837 0 -2.652", "Ru -1.884 0 2.061", "Ru 1.739 -2.034 1.048", "Ru 1.739 2.034 1.048", "Si 1.509 -2.015 -1.471", "Si 1.509 2.015 -1.471", "Si -1.608 0 -2.81", "Ru -0.182 2.085 3.11", "Ru -0.182 -2.085 3.11", "Ru -0.002 -3.992 0.011", "Ru -0.002 3.992 0.011", "Ru 3.434 0 2.038", "Ru -3.632 2.001 1.087", "Ru -3.632 -2.001 1.087", "Si -3.749 2.002 -1.406", "Si -3.749 -2.002 -1.406", "Si 3.647 0 -2.94", "Ru -0.151 2.029 -4.267", "Ru -0.151 -2.029 -4.267"]}, "N in a hole 2.1 Å from a vacancy on the Ru site 4c (number 2)": {"place of the site that lost its atom, Å": [-3.512, -3.005, -4.181], "nearest atoms, from there": ["N 1.879 0 1.006", "Si 2.144 0 -0.727", "Si -0.24 0 -2.354", "Si -0.622 -1.994 1.199", "Si -0.622 1.994 1.199", "Ru -1.792 0 1.851", "Ru 0.971 -1.957 -1.629", "Ru 0.971 1.957 -1.629", "Ru 0.782 0 2.611", "Ru -1.672 -1.907 -1.024", "Ru -1.672 1.907 -1.024", "Ru 1.823 -2.021 1.027", "Ru 1.823 2.021 1.027", "Si -3.001 0 -0.302", "Ru -2.643 0 -2.754", "Ru 0.032 -3.972 -0.023", "Ru 0.032 3.972 -0.023", "Ru 2.723 0 -2.905", "Ru 3.455 0 2.152", "Ru -3.568 2.009 0.968", "Ru -3.568 -2.009 0.968", "Ru 3.592 -1.972 -1.102", "Ru 3.592 1.972 -1.102", "Ru -0.856 -1.955 3.681", "Ru -0.856 1.955 3.681", "Ru -0.866 -1.991 -3.664", "Ru -0.866 1.991 -3.664", "Si 1.913 -2.036 3.549", "Si 1.913 2.036 3.549", "Si 4.602 -1.999 1.178", "Si 4.602 1.999 1.178"]}}, "run_times": ["r²SCAN relaxation of the perfect crystal in our DFT code (12 atoms): 53 s on 8 vCPUs (AMD EPYC).", "r²SCAN relaxations from several starts, without symmetry, in our DFT code, 6 runs (72 to 73 atoms): 669 to 5,168 s each on 16 vCPUs (Intel Xeon, Intel Xeon 6975P-C).", "r²SCAN relaxation in our DFT code, 5 runs (192 to 193 atoms): 508 to 1,522 s each on 16 vCPUs (AMD EPYC, AMD EPYC 9755, Intel Xeon).", "r²SCAN search for lower electronic states in our DFT code, 4 runs (72 to 73 atoms): 1,432 to 2,064 s each on 16 vCPUs (AMD EPYC, Intel Xeon, Intel Xeon 6975P-C).", "PBEsol stresses of the perfect crystal, for its volume, in our DFT code (12 atoms): 91 s on 8 vCPUs (AMD EPYC).", "PBEsol search for lower electronic states in our DFT code, 4 runs (72 to 73 atoms): 502 to 902 s each on 16 vCPUs (AMD EPYC, Intel Xeon 6975P-C).", "RPBE stresses of the perfect crystal, for its volume, in our DFT code (12 atoms): 91 s on 8 vCPUs (AMD EPYC).", "RPBE search for lower electronic states in our DFT code, 4 runs (72 to 73 atoms): 467 to 1,393 s each on 16 vCPUs (AMD EPYC, Intel Xeon, Intel Xeon 6975P-C, Intel Xeon Platinum 8375C).", "r²SCAN residual resistivity in our DFT code, 10 runs (72 to 193 atoms): 145 to 760 s each on 16 vCPUs (AMD EPYC, AMD EPYC 9755, AMD EPYC 9R45, Intel Xeon, Intel Xeon 6975P-C).", "PBEsol residual resistivity in our DFT code, 4 runs (192 to 193 atoms): 295 to 1,239 s each on 16 vCPUs (AMD EPYC, Intel Xeon, Intel Xeon 6975P-C).", "RPBE residual resistivity in our DFT code, 4 runs (192 to 193 atoms): 391 to 950 s each on 16 vCPUs (AMD EPYC, AMD EPYC 9755, Intel Xeon).", "LAK stresses of the perfect crystal, for its volume, in our DFT code (12 atoms): 105 s on 8 vCPUs (AMD EPYC).", "LAK residual resistivity in our DFT code, in which at least one calculation stopped for want of memory: 493 s on 16 vCPUs (Intel Xeon 6975P-C).", "LAK residual resistivity in our DFT code (193 atoms): 45 s on one H100.", "r²SCAN single point on the perfect supercell in our DFT code, 2 runs (72 to 192 atoms): 28 to 75 s each on 16 vCPUs (AMD EPYC).", "PBEsol single point on the perfect supercell in our DFT code (192 atoms): 55 s on 16 vCPUs (AMD EPYC).", "RPBE single point on the perfect supercell in our DFT code (192 atoms): 49 s on 16 vCPUs (AMD EPYC).", "r²SCAN stresses of the perfect crystal, for its volume, in our DFT code (12 atoms): 103 s on 8 vCPUs (AMD EPYC).", "r²SCAN relaxation in our DFT code, in which at least one calculation stopped for want of memory, 5 runs: 687 to 1,339 s each on 16 vCPUs (AMD EPYC, AMD EPYC 9755, Intel Xeon, Intel Xeon 6975P-C).", "r²SCAN relaxation in our DFT code, 5 runs (192 atoms): 28 to 45 s each on one H100.", "LAK residual resistivity in our DFT code, 3 runs (192 atoms): 526 to 755 s each on 16 vCPUs (AMD EPYC, Intel Xeon)."]}